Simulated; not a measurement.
{"formula": "Ti4Rh2In5", "space_group": "P2/m", "property": "electric field gradients and quadrupole couplings", "method": {"name": "r²SCAN", "program": "dft", "known_error": "In our tests on 74 crystals, none a known magnet or with a U, 83 quadrupole couplings lay typically 10% from the measured ones, but small ones can be far off, and in four salts with nearly degenerate d orbitals Fe's Mössbauer splittings were mostly 1.6 to 3 times too large."}, "notes": ["The gradients are for atoms at rest. Vzz is the tensor's principal value of largest size. A coupling is the size of eQVzz/h, for the isotope's tabulated quadrupole moment Q (Stone, IAEA, INDC(NDS)-0833, 2021). A site's number counts its element's sites in the structure's order.", "Spin–orbit coupling is left out, which can move the gradients at and beside In. In our tests it moved some heavy elements' by next to nothing, and Bi's in Bi₂Se₃ by over half.", "The gradients are those of the magnetic state, whose order, uneven filling of the orbitals or slight distortion can give a site a gradient or an asymmetry that the structure's symmetry forbids. Where it makes a site's atoms differ, the largest is given. An NQR line leaves out the hyperfine field of that order, which would split it."], "caution": "Some of these results are doubtful; see the notes after them.", "structure": {"cell": {"a": 7.436, "b": 3.046, "c": 9.123, "beta": 94.33}, "sites": [["Ti", "2m", 0.3041, 0, 0.1486], ["Ti", "2m", 0.2934, 0, 0.5687], ["Rh", "2n", 0.4157, 0.5, 0.3621], ["In", "1b", 0, 0.5, 0], ["In", "2n", 0.033, 0.5, 0.334], ["In", "2n", 0.3506, 0.5, 0.8643]], "relaxed_in": "r²SCAN", "starting_structure": "a calculated one, made by putting other elements into a structure from the Materials Project or the Crystallography Open Database and relaxing it with the learned potential PET-OMat"}, "values": {"sites": {"Ti1": {"Vzz_1e21_V_per_m2": 3.81, "asymmetry": 0.81, "isotope": "49Ti", "quadrupole_coupling_size_MHz": 22.8, "highest_NQR_line_MHz": 4.53}, "Ti2": {"Vzz_1e21_V_per_m2": 2.29, "asymmetry": 0.87, "isotope": "49Ti", "quadrupole_coupling_size_MHz": 13.7, "highest_NQR_line_MHz": 2.69}, "Rh": {"Vzz_1e21_V_per_m2": 8.91, "asymmetry": 0.38}, "In1": {"Vzz_1e21_V_per_m2": 15.4, "asymmetry": 0.96, "Vzz_axis": "at 32° to its shortest bond (to In)", "isotope": "115In", "quadrupole_coupling_size_MHz": 287, "highest_NQR_line_MHz": 44.1}, "In2": {"Vzz_1e21_V_per_m2": -11.7, "asymmetry": 0.55, "Vzz_axis": "at 17° to its shortest bond (to Rh)", "isotope": "115In", "quadrupole_coupling_size_MHz": 218, "highest_NQR_line_MHz": 35.5}, "In3": {"Vzz_1e21_V_per_m2": -9.87, "asymmetry": 0.49, "Vzz_axis": "towards a neighbouring Rh", "isotope": "115In", "quadrupole_coupling_size_MHz": 184, "highest_NQR_line_MHz": 30.1}}}, "ground_state": {"method": "r²SCAN", "program": "dft", "energy_above_hull_meV_per_atom": 27, "magnetic_order": "antiferromagnetic", "kind_of_order_is_decided_in_this_method": false}, "notes_on_the_results": {"notes": ["By Löwdin's projections, In1's p orbital along the axis of Vzz holds 0.60 electrons, and the two across it 0.83 each on average; In2's p orbital along the axis of Vzz holds 0.93 electrons, and the two across it 0.72 each on average; In3's p orbital along the axis of Vzz holds 0.90 electrons, and the two across it 0.74 each on average. These counts move charge from anions to cations, so they compare only between sites with like neighbours, and to about 0.03 electron. In our tests such counts followed large changes of a gradient, but not always those of about 10%.", "At Ti1, Ti2 and Rh, a coarser mesh of k-points may change the gradient by up to a quarter, or by 0.04 × 10²¹ V/m² where it is small.", "Where the asymmetry is near 1, Vzz's sign and axis say little.", "The remaining notes are on the crystal's structure and ground state.", "The magnetic order is undecided, since the lowest states are too close to rank with confidence. Only some starts reach its moments, and DFT often gives such a metal moments that the real one lacks, so this one's may not be real."]}, "run_times": {"this_property": ["r²SCAN single point with electric field gradients, 2 runs (22 atoms, spin-polarised): 3.3 min (220 k-points) and 6.2 min (480 k-points) on 16 vCPUs (AMD EPYC).", "r²SCAN single point (22 atoms, 220 k-points, spin-polarised): 4.9 min on 16 vCPUs (AMD EPYC).", "Together these used 3.8 vCPU-hours."]}}